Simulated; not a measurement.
{"formula": "Ba2Pt4AgGa3", "space_group": "P-4m2", "property": "relaxed structure and formation energy", "method": {"name": "r²SCAN", "program": "our DFT code", "known_error": "On alloys and other crystals with few anions or none in our tests, it missed measured formation enthalpies by 0.05 eV per atom and volumes by 1.5% on average. Its competing phases and elements may have used any of our builds. Put on one zero, their energies agreed within 0.13 meV per atom in nine of ten, but about one magnetic run in fifty ended in another state."}, "notes": ["A learned potential took the relaxation's first steps, and DFT finished it. No distortion of lower symmetry was looked for, except any that an order of spins or orbitals brings, so the crystal may be unstable against one.", "The values with spin–orbit coupling rest on a further run, with no atom moved. All the others leave it out. In our tests on six compounds, our DFT code and VASP differed by 0.01 eV per atom on average in the coupling's effect on the formation energy.", "The hull is built from a list of measured and predicted phases of these elements, in the same method. Most of those were relaxed by a learned potential and then loosely by DFT, which in a few left the potential's cell as it was.", "In our tests the cohesive energies of 22 transition metals missed by 0.4 eV per atom on average, and a compound carries its elements' errors in proportion.", "The states at the Fermi level are averaged over about 0.1 eV.", "A label such as Pt1 counts that element's sites, in the structure's order.", "The formation energy is relative to bcc Ba, fcc Pt, fcc Ag and α-Ga.", "Our list of phases has no other structure of this formula, so none was compared."], "values": {"formation_energy_eV_per_atom": -0.758, "energy_above_hull_meV_per_atom": 64, "cohesive_energy_eV_per_atom": 4.58, "band_gap_eV": 0.0, "states_at_fermi_level_per_eV_per_atom": 0.43, "unenhanced_sommerfeld_coefficient_mJ_per_K2_per_mol_of_atoms": 1.02, "density_g_per_cm3": 10.69, "volume_Å3_per_atom": 21.32, "magnetic_order": "none", "formation_energy_with_spin_orbit_eV_per_atom": -0.723, "band_gap_with_spin_orbit_eV": 0.0, "states_at_fermi_level_with_spin_orbit_per_eV_per_atom": 0.44, "dimensions_of_bonding": 3, "is_polar": false, "nearest_neighbours_Å": {"Pt–Ga": 2.54, "Pt–Ag": 2.71, "Ba–Pt": 3.38}, "neighbours": {"Ba": "8 Pt (4 at 3.38 and 4 at 3.45 Å), 2 Ag at 3.47 Å and 6 Ga (2 at 3.47 and 4 at 3.48 Å)", "Pt1 and Pt2": "4 Ga at 2.55 Å, 4 Pt at 3.19 Å and 4 Ba at 3.45 Å", "Pt3": "3 Ga (1 at 2.54 and 2 at 2.71 Å), 2 Ag at 2.71 Å and 4 Ba at 3.38 Å", "Ag": "4 Pt at 2.71 Å, 4 Ga at 3.19 Å and 4 Ba at 3.47 Å [distorted cuboctahedron]", "Ga1": "4 Pt at 2.71 Å, 4 Ag at 3.19 Å and 4 Ba at 3.47 Å [distorted cuboctahedron]", "Ga2": "5 Pt (1 at 2.54 and 4 at 2.55 Å) and 4 Ba at 3.48 Å"}, "shortest_distances_of_other_pairs_Å": {"Ga–Ga": 3.99}, "lowest_mixture_of_other_formulas": [{"formula": "BaPt2Ga2", "space_group": "P2_1/c", "share_of_atoms": 0.625, "formation_energy_eV_per_atom": -0.92, "structure_is_from": "the Materials Project"}, {"formula": "BaPt3Ga2", "space_group": "P6/mmm", "share_of_atoms": 0.15, "formation_energy_eV_per_atom": -0.895, "structure_is_from": "OQMD"}, {"formula": "Ba2Pt3", "space_group": "Cmce", "share_of_atoms": 0.125, "formation_energy_eV_per_atom": -0.903, "structure_is_from": "OQMD"}, {"formula": "Ag", "share_of_atoms": 0.1}], "energy_above_that_mixture_meV_per_atom": 64}, "structure": {"cell": {"a": 4.508, "c": 10.49}, "sites": [["Ba", "2g", 0, 0.5, 0.2484], ["Pt", "1a", 0, 0, 0], ["Pt", "1b", 0.5, 0.5, 0], ["Pt", "2g", 0, 0.5, 0.6433], ["Ag", "1c", 0.5, 0.5, 0.5], ["Ga", "1d", 0, 0, 0.5], ["Ga", "2g", 0, 0.5, 0.8855]], "relaxed_in": "r²SCAN", "before_relaxation": {"source": "a calculated one from the Alexandria database", "space_group": "P-4m2", "cell": {"a": 4.55, "c": 10.601}, "sites": [["Ba", "2g", 0, 0.5, 0.2483], ["Pt", "1a", 0, 0, 0], ["Pt", "1b", 0.5, 0.5, 0], ["Pt", "2g", 0, 0.5, 0.6444], ["Ag", "1c", 0.5, 0.5, 0.5], ["Ga", "1d", 0, 0, 0.5], ["Ga", "2g", 0, 0.5, 0.8853]]}}, "notes_on_the_results": {"notes": ["No lower state came from starting with parallel spins."]}, "run_times": {"relaxation_and_ground_state": ["The learned potential PET-MAD, first guess at the structure, which DFT may not use (10 atoms): 10 s on 4 vCPUs (AMD EPYC).", "Our DFT code, r²SCAN single point, 5 runs (10 atoms): from 14 s (144 k-points, light settings) to 36 s (432 k-points) on 4 vCPUs (Intel Xeon), summing to 2.1 min.", "Our DFT code, r²SCAN relaxation (10 atoms, 196 k-points, 5 steps): 21 s on 16 vCPUs (Intel Xeon).", "Our DFT code, r²SCAN single point with band energies (10 atoms, 216 k-points, bands at 121 k-points): 40 s on 16 vCPUs (Intel Xeon).", "Our DFT code, r²SCAN single point with density of states (10 atoms, 147 k-points, 1,176-point k-mesh for the density of states): 20 s on 16 vCPUs (Intel Xeon).", "Our DFT code, r²SCAN+SOC single point with density of states (10 atoms, 147 k-points, 1,176-point k-mesh for the density of states): 30 s on 16 vCPUs (AMD EPYC).", "Together these used 39 vCPU-minutes."]}}